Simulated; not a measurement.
{"formula": "TeO2", "space_group": "Ima2", "property": "lattice thermal conductivity", "of": {"temperature_K": 600}, "method": {"name": "the phonons' Boltzmann equation with three-phonon, four-phonon and isotope scattering, and wave-like tunnelling between branches, on forces from r²SCAN", "program": "The DFT code, phono3py 4.13 and FourPhonon 1.3, with our own scripts for the force constants", "known_error": "In our tests near 300 K, some in PBEsol, crystals that were too anharmonic for this method or had imaginary modes came out at 0.3 to 4 times the measured value."}, "notes": ["An element's sites are numbered in the order in which the structure lists them.", "Wavevectors q are in the reciprocal axes of the conventional cell. After ≡ comes the shortest equivalent one.", "The values leave out spin–orbit coupling.", "The remaining notes are on the crystal's structure and ground state.", "The gap in r²SCAN is typically 20 to 30% too narrow, by our tests.", "With spin–orbit coupling a gap in r²SCAN is usually too narrow, so it needn't be nearer the real one than the gap without."], "caution": "Some of these results are doubtful; see the notes after them.", "values": {"conductivity_W_per_m_K": null}, "structure": {"cell": {"a": 6.885, "b": 13.096, "c": 4.502}, "sites": [["Te", "4b", 0.25, 0.127, 0], ["Te", "4b", 0.25, 0.6437, 0.2071], ["O", "4b", 0.25, 0.5146, 0.517], ["O", "4b", 0.25, 0.7048, 0.5908], ["O", "8c", 0.0556, 0.148, 0.7104]], "relaxed_in": "r²SCAN", "starting_structure": "a calculated one from the Alexandria database"}, "ground_state": {"method": "r²SCAN", "program": "dft", "energy_above_hull_meV_per_atom": 35, "magnetic_order": "none"}, "notes_on_the_results": {"notes": ["The conductivity isn't settled, since at 600 K the calculated widths of its phonons are on average 29.1% of their frequencies, counting none as over 100%, and we trust this perturbation theory only up to 8%. Without four-phonon scattering, whose calculated rates are unsure once they are so high, the mean width would be 10.0%. The fitted force constants give no imaginary phonon.", "The solution itself came to 0.89 W/(m K), as a mean over directions. That and the figures below may be far off, and count as no values. In our tests, crystals that were too anharmonic mostly came out at 0.4 to 0.9 times their measured conductivities, but CuI at 4 times. The force constants were fitted to the forces in 118 randomly displaced supercells, with Born charges found by perturbation theory with r²SCAN.", "By direction, the solution came to 1.24 W/(m K) along a, 0.88 along b and 0.55 along c.", "The heat capacity is 2.29 MJ/(m³ K). In displacements as large as classical thermal motion's, the cubic forces are 22% of the harmonic ones. The strongest bonds set that figure, which says little of a loosely held atom. Over all the modes, most of which carry little heat, the phonons' widths are on average 29.1% of their frequencies, and would be 10.0% without four-phonon scattering. Four-phonon collisions make 52% of the scattering of those that carry the heat.", "Half of the heat is carried by phonons below 218 cm⁻¹, and nine tenths below 611, in a spectrum that reaches 813 and whose widest gap runs from 525 to 568. Half is carried by free paths of over 0.29 nm, in modes that hold 8.8% of the heat capacity. Half is carried by phonons that are faster than 2.1 km/s, and half by those that live longer than 0.13 ps. These medians follow whichever modes still carry the heat, so more scattering can raise them. Those figures are of the mean over directions. In the worst one, half of the heat is carried by modes that hold 1.9% of the heat capacity, and the carriers' velocities have a median component that way of 1.2 km/s, and their lifetimes a median of 0.19 ps. In the best, those are 6.1%, 2.3 km/s and 0.11 ps.", "By frequency, in steps of 100 cm⁻¹ from zero, the shares of the heat are 34, 14, 22, 5, 8, 4 and 10%, with 4% above 700. By branch, counted from the lowest at each wavevector, the first 6 carry 5, 9, 10, 2, 5 and 1%, and the other 30 together 68%.", "These are the 8 modes with the largest shares of the heat on this mesh of 770 wavevectors, each with its number of equivalent wavevectors, its frequency, speed and lifetime, and their joint share: branch 3 at q = (0, 1/5, 0), ×2, 21 cm⁻¹, 4.0 km/s, 3.4 ps, 2.1%; branch 2 at q = (0, 0, 1/11), ×2, 15 cm⁻¹, 2.2 km/s, 5.3 ps, 1.5%; branch 3 at q = (0, 1/5, 1/11), ×4, 29 cm⁻¹, 3.5 km/s, 1.2 ps, 1.3%; branch 2 at q = (0, 2/5, 1/11), ×4, 27 cm⁻¹, 2.1 km/s, 3.2 ps, 1.0%; branch 3 at q = (0, 0, 1/11), ×2, 19 cm⁻¹, 2.7 km/s, 2.4 ps, 1.0%; branch 1 at q = (1/7, 0, 1/11), ×4, 18 cm⁻¹, 1.8 km/s, 2.6 ps, 0.8%; branch 2 at q = (0, 1/5, 0), ×2, 12 cm⁻¹, 2.3 km/s, 4.0 ps, 0.8%; branch 1 at q = (1/7, 0, 0), ×2, 10 cm⁻¹, 1.6 km/s, 5.0 ps, 0.8%. The modes nearest Γ also stand for the longer waves that the mesh misses, so their shares, and those of the lowest frequencies, depend on the mesh. The four-phonon rates are sampled at random, so the lifetime and share of a mode that is scattered mostly that way can be far off.", "It would be 47% higher without four-phonon scattering, the same with one isotope of each element, and the same by relaxation times, which treat every collision as resisting the flow. Tunnelling between modes gives 79% of it, or 0.70 W/(m K), which is left out of the shares of the heat above. In grains of 100 nm, whose walls scatter every phonon, it is 0.89 W/(m K), or 100% as much. That includes 0.70 W/(m K) of tunnelling, which was calculated again with the walls' scattering added to the modes' widths. Of the heat in those grains, tunnelling aside, half is carried below 221 cm⁻¹ and nine tenths below 612, and the lowest three branches carry 23%. With tunnelling, the conductivity within such a grain is 1.24 W/(m K) along a, 0.88 along b and 0.55 along c. Tunnelling isn't calculated again for the mean values without four-phonon scattering and with one isotope of each element, but is held at 0.70 W/(m K).", "By the fitted force constants, the lowest optical mode at Γ is 37 cm⁻¹, with 75% of its kinetic energy on O (46% on O3 and 19% on O2) and 25% on Te (21% on Te1); and the lowest mode of the waves that double the cell, at the zone-boundary point q = (0, 0, 1) ≡ (0, 1, 0), is 29 cm⁻¹, moving the atoms mostly along a, with 81% of its kinetic energy on Te (61% on Te1 and 20% on Te2) and 19% on O (19% on O3). Under 40 cm⁻¹ the fit can be off by tens of cm⁻¹, and can hide a weak instability. A mode can be low because its atoms are heavy, so these shares needn't show which atom is held most loosely.", "At 600 K its phonons are strongly damped. Heat then also shifts their frequencies, which is left out, and can change the value by a third or more.", "A separate calculation of its harmonic spectrum, by frozen waves, found no imaginary mode at its own wavevectors.", "The remaining notes are on the crystal's structure and ground state.", "The crystal lies 35 meV per atom above another structure of this formula, a measured one (COD 1520934) in space group P2_12_12_1.", "Another structure of this formula, a measured one (COD 1530871) in space group P4_32_12, lies 34 meV per atom below the crystal."]}, "run_times": {"this_property": ["Drawing of randomly displaced supercells: 1 s on 4 vCPUs (AMD EPYC).", "r²SCAN single point, 94 runs: from 10 s (36 atoms, 3 k-points) to 28 s (60 atoms, 4 k-points) on 4 vCPUs (AMD EPYC), summing to 32 min.", "r²SCAN single point, 28 runs: from 8 s (48 atoms, 2×2×2 k-mesh) to 16 s (60 atoms, 2×2×2 k-mesh) on 16 vCPUs (AMD EPYC), summing to 5.5 min.", "r²SCAN DFPT permittivity and Born charges with their ground state (12 atoms, 48 k-points, 324-point k-mesh for the density and further k-points of its own for the field's response): 47 s on 16 vCPUs (AMD EPYC).", "phono3py and FourPhonon, phonon Boltzmann transport with three-phonon scattering and randomly sampled four-phonon processes, after a fit of force constants to given forces (12 atoms, 770 three-phonon q-points): 4.5 min on 16 vCPUs (Intel Xeon).", "Together these used 5.0 vCPU-hours."]}}